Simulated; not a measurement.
{"formula": "CaZnSi2N4", "space_group": "I-4", "property": "lattice thermal conductivity", "of": {"temperature_K": 600}, "method": {"name": "the phonons' Boltzmann equation with three-phonon, four-phonon and isotope scattering, and wave-like tunnelling between branches, on forces from r²SCAN", "program": "The DFT code, phono3py 4.13 and FourPhonon 1.3, with our own scripts for the force constants", "known_error": "In our test of r²SCAN near 300 K on 44 crystals that are bonded in three dimensions, it lay typically 13% above single crystals' measured values and 50% above polycrystals', and one in ten was off by a factor of 2."}, "notes": ["The crystal is taken as perfectly ordered, and any mixing of its elements on one kind of site, as in a solid solution, would usually lower the conductivity, and greatly if their masses differ widely.", "The conductivity is a mean over directions, for the perfect lattice as it is at 0 K, whether or not that survives to this temperature.", "The force constants were fitted to the forces in 178 randomly displaced supercells, with Born charges found by perturbation theory with r²SCAN.", "The strongest bonds set the cubic forces' share, which says little of a loosely held atom.", "The carriers' medians are weighted by the heat that each mode carries, and that of the free path needn't be the product of the other two. These medians follow whichever modes still carry the heat, so more scattering can raise them.", "Branches are counted from the lowest at each wavevector.", "The phonons' mesh has 1,134 wavevectors, and a listed mode's share of the heat is that of all its equivalent wavevectors together. The modes nearest Γ also stand for the longer waves that the mesh misses, so their shares, and those of the lowest frequencies, depend on the mesh.", "Tunnelling between branches is in the conductivity, and is left out of the shares of the heat and of the medians.", "An element's sites are numbered in the order in which the structure lists them.", "Wavevectors q are in the reciprocal axes of the conventional cell.", "The remaining notes are on the crystal's structure and ground state.", "The gap in r²SCAN is typically 20 to 30% too narrow, by our tests."], "values": {"conductivity_W_per_m_K": 4.4, "conductivity_by_axis_W_per_m_K": {"a": 4.6, "b": 4.6, "c": 3.9}, "isotopically_pure_conductivity_W_per_m_K": 4.4, "conductivity_in_100_nm_grains_W_per_m_K": 3.4, "conductivity_by_axis_within_one_100_nm_grain_W_per_m_K": {"a": 3.7, "b": 3.7, "c": 2.8}, "frequency_below_which_heat_is_carried_in_100_nm_grains_cm-1": {"50%": 91, "90%": 465}, "percent_of_heat_by_the_lowest_three_branches_in_100_nm_grains": 65, "lattice_thermal_diffusivity_mm2_per_s": 1.4, "isochoric_heat_capacity_MJ_per_m3_K": 3.23, "heat_carriers": {"median_free_path_nm": 19, "median_speed_km_per_s": 4.7, "median_lifetime_ps": 4.2, "percent_of_heat_capacity_that_carries_half_the_heat": 0.49}, "frequency_below_which_heat_is_carried_cm-1": {"50%": 81, "90%": 412}, "percent_of_heat_by_frequency_cm-1": {"0 to 100": 64, "100 to 200": 14, "200 to 300": 7, "300 to 400": 5, "400 to 500": 5, "500 to 600": 1, "over 600": 4}, "percent_of_heat_by_branch": {"1": 32, "2": 20, "3": 22, "4": 2, "5": 2, "6": 3, "7 to 24": 19}, "modes_that_carry_the_most_heat": [{"branch": 1, "at": "q = (1/9, 0, 1/7)", "equivalent_wavevectors": 8, "frequency_cm-1": 35, "speed_km_per_s": 4.7, "lifetime_ps": 24, "percent_of_heat": 7.2}, {"branch": 3, "at": "q = (0, 0, 1/7)", "equivalent_wavevectors": 2, "frequency_cm-1": 39, "speed_km_per_s": 6.2, "lifetime_ps": 40, "percent_of_heat": 4.9}, {"branch": 3, "at": "q = (1/9, 0, 1/7)", "equivalent_wavevectors": 8, "frequency_cm-1": 89, "speed_km_per_s": 8.5, "lifetime_ps": 4.9, "percent_of_heat": 4.8}, {"branch": 2, "at": "q = (1/9, 0, 0)", "equivalent_wavevectors": 4, "frequency_cm-1": 44, "speed_km_per_s": 5.6, "lifetime_ps": 16, "percent_of_heat": 4.2}, {"branch": 3, "at": "q = (1/9, 0, 0)", "equivalent_wavevectors": 4, "frequency_cm-1": 69, "speed_km_per_s": 8.7, "lifetime_ps": 6.0, "percent_of_heat": 3.9}, {"branch": 1, "at": "q = (1/9, 1/9, 1/7)", "equivalent_wavevectors": 8, "frequency_cm-1": 47, "speed_km_per_s": 5.9, "lifetime_ps": 8.9, "percent_of_heat": 3.8}, {"branch": 1, "at": "q = (1/9, 0, 0)", "equivalent_wavevectors": 4, "frequency_cm-1": 25, "speed_km_per_s": 3.5, "lifetime_ps": 21, "percent_of_heat": 2.2}, {"branch": 2, "at": "q = (1/9, 1/9, 1/7)", "equivalent_wavevectors": 8, "frequency_cm-1": 65, "speed_km_per_s": 4.9, "lifetime_ps": 6.6, "percent_of_heat": 2.0}], "heat_capacity_weighted_anharmonic_linewidth_percent_of_frequency": 3.6, "cubic_forces_at_classical_thermal_displacements_percent_of_harmonic": 17, "four_phonon_percent_of_heat_carrying_phonons_scattering": 12, "tunnelling_percent_of_conductivity": 13}, "structure": {"cell": {"a": 4.848, "c": 7.637}, "sites": [["Ca", "2a", 0, 0, 0], ["Zn", "2c", 0, 0.5, 0.25], ["Si", "2b", 0, 0, 0.5], ["Si", "2d", 0, 0.5, 0.75], ["N", "8g", 0.168, 0.2344, 0.6351]], "relaxed_in": "r²SCAN", "starting_structure": "a calculated one from the Open Quantum Materials Database"}, "ground_state": {"method": "r²SCAN", "program": "dft", "energy_above_hull_meV_per_atom": 89, "magnetic_order": "none"}, "notes_on_the_results": {"notes": ["The conductivity would be 12% higher without four-phonon scattering, and unchanged in the relaxation-time approximation.", "Our own correction for the longest sound waves, which phono3py's mesh samples poorly, gives 13% of the conductivity.", "The grains' walls are taken to scatter every phonon. The conductivity in grains includes 0.59 W/(m K) of tunnelling, which was calculated again with the walls' scattering added to the modes' widths. The values by axis within one grain include tunnelling.", "Tunnelling isn't calculated again for the mean values without four-phonon scattering and with one isotope of each element, but is held at 0.59 W/(m K).", "By the fitted force constants, the lowest optical mode at Γ is 173 cm⁻¹, moving the atoms mostly along c, with 67% of its kinetic energy on Zn, 16% on Si (11% on Si2) and 15% on N; and the lowest mode of the waves that double the cell, at q = (1/2, 1/2, 0), is 81 cm⁻¹, with 45% of its kinetic energy on Ca and 41% on Zn. A mode can be low because its atoms are heavy, so these shares needn't show which atom is held most loosely.", "A separate calculation of its harmonic spectrum, by frozen waves, found no imaginary mode at its own wavevectors."]}, "run_times": {"this_property": ["Drawing of randomly displaced supercells: 1 s on 4 vCPUs (AMD EPYC).", "r²SCAN single point, 180 runs: from 4 s (24 atoms, 9 k-points) to 23 s (40 atoms, 12 k-points) on 4 vCPUs, summing to 34 min.", "r²SCAN single point, 2 runs (40 atoms, 16 k-points): 9 s each on 16 vCPUs (Intel Xeon).", "r²SCAN DFPT permittivity and Born charges with their ground state (8 atoms, 5×5×5 k-mesh, further k-points of its own for the field's response): 11 s on 4 vCPUs (Intel Xeon).", "phono3py and FourPhonon, phonon Boltzmann transport with three-phonon scattering and randomly sampled four-phonon processes, after a fit of force constants to given forces (8 atoms, 1,134 three-phonon q-points): 2.1 min on 16 vCPUs (Intel Xeon).", "Together these used 2.9 vCPU-hours."]}}